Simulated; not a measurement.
{"formula": "LiI", "space_group": "P6_3mc", "property": "lattice thermal conductivity", "of": {"temperature_K": 300}, "method": {"name": "the phonons' Boltzmann equation with three-phonon, four-phonon and isotope scattering, and wave-like tunnelling between branches, on forces from r²SCAN+rVV10", "program": "The DFT code, phono3py 4.13 and FourPhonon 1.3, with our own scripts for the force constants", "known_error": "In our tests near 300 K, some in PBEsol, crystals that were too anharmonic for this method or had imaginary modes came out at 0.3 to 4 times the measured value."}, "notes": ["Wavevectors q are in the reciprocal axes of the conventional cell.", "The values leave out spin–orbit coupling.", "The remaining notes are on the crystal's structure and ground state.", "The gap of a halide in r²SCAN+rVV10 is typically 25 to 35% too narrow, by our tests.", "With spin–orbit coupling a gap in r²SCAN+rVV10 is usually too narrow, so it needn't be nearer the real one than the gap without."], "caution": "Some of these results are doubtful; see the notes after them.", "structure": {"cell": {"a": 4.503, "c": 7.311}, "sites": [["Li", "2b", "1/3", "2/3", 0], ["I", "2b", "1/3", "2/3", 0.377]], "relaxed_in": "r²SCAN+rVV10", "starting_structure": "a calculated one from the Materials Project"}, "values": {"conductivity_W_per_m_K": null}, "ground_state": {"method": "r²SCAN+rVV10", "program": "dft", "energy_above_hull_meV_per_atom": 0, "magnetic_order": "none"}, "notes_on_the_results": {"notes": ["The conductivity isn't settled, since in displacements as large as thermal motion's at 300 K the cubic forces are 35.9% of the harmonic ones, and we trust force constants of the lattice at rest only up to 30%. Its phonons' widths are on average 4.6% of their frequencies. The fitted force constants give no imaginary phonon.", "The solution itself came to 3.22 W/(m K), as a mean over directions. That and the figures below may be far off, and count as no values. In our tests, crystals that were too anharmonic mostly came out at 0.4 to 0.9 times their measured conductivities, but CuI at 4 times. The force constants were fitted to the forces in 108 randomly displaced supercells, with Born charges found by perturbation theory with r²SCAN.", "By direction, the solution came to 3.03 W/(m K) in the plane of a and b, and 3.61 along c.", "The heat capacity is 1.19 MJ/(m³ K). In displacements as large as classical thermal motion's, the cubic forces are 36% of the harmonic ones. The strongest bonds set that figure, which says little of a loosely held atom. Over all the modes, most of which carry little heat, the phonons' widths are on average 4.6% of their frequencies, and would be 1.9% without four-phonon scattering. Four-phonon collisions make 37% of the scattering of those that carry the heat.", "Half of the heat is carried by phonons below 30 cm⁻¹, and nine tenths below 55, in a spectrum that reaches 338 and whose widest gap runs from 84 to 263. Half is carried by free paths of over 28 nm, in modes that hold 3.7% of the heat capacity. Half is carried by phonons that are faster than 1.2 km/s, and half by those that live longer than 20 ps. These medians follow whichever modes still carry the heat, so more scattering can raise them.", "By frequency, in steps of 10 cm⁻¹ from zero, the shares of the heat are 4, 24, 22, 21, 15, 7 and 3%, with 5% above 70. By branch, counted from the lowest at each wavevector, the first 6 carry 19, 27, 28, 12, 11 and 3%, and the other 6 together 0%.", "These are the 8 modes with the largest shares of the heat on this mesh of 3,971 wavevectors, each with its number of equivalent wavevectors, its frequency, speed and lifetime, and their joint share: branch 3 at q = (1/19, 0, 0), ×6, 12 cm⁻¹, 2.6 km/s, 240 ps, 4.5%; branch 3 at q = (1/19, 0, 1/11), ×12, 16 cm⁻¹, 2.6 km/s, 130 ps, 4.1%; branch 3 at q = (0, 0, 1/11), ×2, 12 cm⁻¹, 2.9 km/s, 420 ps, 3.2%; branch 2 at q = (1/19, 0, 1/11), ×12, 8 cm⁻¹, 1.5 km/s, 140 ps, 1.6%; branch 3 at q = (1/19, 0, 2/11), ×12, 25 cm⁻¹, 2.6 km/s, 55 ps, 1.4%; branch 3 at q = (1/19, 1/19, 1/11), ×12, 23 cm⁻¹, 2.5 km/s, 55 ps, 1.4%; branch 3 at q = (1/19, 1/19, 0), ×6, 20 cm⁻¹, 2.5 km/s, 78 ps, 1.0%; branch 3 at q = (2/19, 0, 1/11), ×12, 26 cm⁻¹, 2.5 km/s, 41 ps, 1.0%. The modes nearest Γ also stand for the longer waves that the mesh misses, so their shares, and those of the lowest frequencies, depend on the mesh. The four-phonon rates are sampled at random, so the lifetime and share of a mode that is scattered mostly that way can be far off.", "It would be 80% higher without four-phonon scattering, the same with one isotope of each element, and 8% lower by relaxation times, which treat every collision as resisting the flow. The rise without four-phonon scattering is more than those collisions' share suggests, partly since it rests on modes with little other scattering, which are sampled coarsely. Tunnelling between modes gives 3% of it, or 0.08 W/(m K), which is left out of the shares of the heat above. Our own correction for the longest sound waves, which phono3py's mesh samples poorly, gives 7% of the conductivity. In grains of 100 nm, whose walls scatter every phonon, it is 2.20 W/(m K), or 68% as much. Of the heat in those grains, tunnelling aside, half is carried below 36 cm⁻¹ and nine tenths below 62, and the lowest three branches carry 66%. With the bulk crystal's tunnelling, the conductivity within such a grain is 2.10 W/(m K) along a, 2.10 along b and 2.40 along c. Tunnelling isn't calculated again for the mean values without four-phonon scattering, with one isotope of each element and in grains, but is held at 0.08 W/(m K).", "By the fitted force constants, the lowest optical mode at Γ is 31 cm⁻¹, moving the atoms mostly perpendicular to c, with 95% of its kinetic energy on I; and the lowest mode of the waves that double the cell, at A, is 23 cm⁻¹, moving the atoms mostly perpendicular to c, with 95% of its kinetic energy on I. Under 40 cm⁻¹ the fit can be off by tens of cm⁻¹, and can hide a weak instability.", "At 300 K its phonons are strongly damped. Heat then also shifts their frequencies, which is left out, and can change the value by a third or more.", "A separate calculation of its harmonic spectrum, by frozen waves, found no imaginary mode at its own wavevectors."]}, "run_times": {"this_property": ["Drawing of randomly displaced supercells: 1 s on 4 vCPUs (Intel Xeon).", "r²SCAN+rVV10 single point, 82 runs: from 9 s (16 atoms, 2×2×2 k-mesh) to 23 s (24 atoms, 2×2×2 k-mesh) on 4 vCPUs (AMD EPYC), summing to 19 min.", "r²SCAN+rVV10 single point, 30 runs: from 8 s (28 atoms, 2×2×2 k-mesh) to 14 s (32 atoms, 12 k-points) on 16 vCPUs (AMD EPYC), summing to 5.2 min.", "r²SCAN DFPT permittivity and Born charges with their ground state (4 atoms, 100 k-points, further k-points of its own for the field's response): 14 s on 4 vCPUs (Intel Xeon Platinum 8488C).", "phono3py and FourPhonon, phonon Boltzmann transport with three-phonon scattering and randomly sampled four-phonon processes, after a fit of force constants to given forces (4 atoms, 3,971 three-phonon q-points): 4.2 min on 16 vCPUs (AMD EPYC).", "Together these used 3.8 vCPU-hours."]}}